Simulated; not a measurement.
{"formula": "Ni3Al", "space_group": "Pm-3m", "property": "the elastic constants, and the bulk, shear and Young's moduli", "method": {"name": "small strains, starting from the crystal as relaxed in optB86b-vdW", "program": "VASP 6.6.1", "run_in": "optB86b-vdW", "as_run": ["VASP strained the relaxed crystal, in optB86b-vdW."], "in_general": "The cell is strained slightly along each independent direction, its atoms are relaxed, and the elastic constants are read from the stresses, in the ground state's own method and magnetic order. The moduli are Hill's means for a dense polycrystal at 0 K. They say how a perfect crystal gives at first, and nothing of when it yields or breaks. Our DFT code, VASP or ABINIT gives the forces and stresses, and our own scripts fit the constants to them. Outside our DFT code they also relax the atoms, and they correct VASP's stress for its cutoff."}, "notes": ["VASP strained the relaxed crystal, in optB86b-vdW."], "structure": {"cell": {"a": 3.542}, "sites": [["Ni", "3c", 0, 0.5, 0.5], ["Al", "1a", 0, 0, 0]], "relaxed_in": "optB86b-vdW", "starting_structure": "a calculated one from the Materials Project"}, "values": {"bulk_modulus_in_GPa": 192, "shear_modulus_in_GPa": 91, "Young's_modulus_in_GPa": 235}, "notes_on_the_results": {"notes": ["Elastic constants in GPa (atoms relaxed under strains of about 2%): C₁₁ = 259, C₁₂ = 159, C₄₄ = 135.", "A polycrystal, by Hill's mean: bulk modulus 192 GPa, shear modulus 90.7 GPa, Young's modulus 235 GPa, Poisson's ratio 0.30."]}, "run_times": {"this_calculation": ["The learned potential PET-OMat, finite-difference Hessian to precondition DFT's relaxation, 3 runs (4 atoms): 1 s each on 4 vCPUs (AMD EPYC), summing to 3 s.", "VASP, optB86b-vdW relaxation in a fixed cell for the elastic constants, 3 runs (4 atoms, 21×21×21 k-mesh, spin-polarised, 1 step): 1.7 to 15 min each on 16 vCPUs (AMD EPYC), summing to 27 min.", "Together these used 7.1 vCPU-hours."]}}